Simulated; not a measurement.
{"formula": "Co4Ni5", "space_group": "I4/mmm", "property": "relaxed structure and formation energy", "method": {"name": "r²SCAN", "program": "dft", "known_error": "On magnetic metals in our tests, it missed measured formation enthalpies by 0.08 eV per atom and volumes by 2% on average. Its competing phases and elements may have used one too. Put on one zero, their energies agreed within 0.13 meV per atom in nine of ten, but about one magnetic run in fifty ended in another state."}, "notes": ["A learned potential took the relaxation's first steps, and DFT finished it. No distortion of lower symmetry was looked for, except any that an order of spins or orbitals brings, so the crystal may be unstable against one.", "The hull is built from a list of measured and predicted phases of these elements, in the same method. Most of those were relaxed by a learned potential and then loosely by DFT, which in a few left the potential's cell as it was.", "In our tests the cohesive energies of 22 transition metals missed by 0.4 eV per atom on average, and a compound carries its elements' errors in proportion.", "The states at the Fermi level are averaged over about 0.1 eV.", "A label such as Ni1 counts that element's sites, in the structure's order.", "The formation energy is relative to ferromagnetic fcc Co (lower in r²SCAN than its usual form) and ferromagnetic fcc Ni.", "Our list of phases has no other structure of this formula, so none was compared.", "r²SCAN puts the magnetic metals Cr, Fe and Co too low in energy beside many of their compounds, so one that has been made can seem unstable, most of all where that element is among its competing phases. In our tests, the formation energies of CoSb, Co₂P, Zr₂Co, HfCo₂, FeGe, FeSi and Cr₃Si lay about 0.1 to 0.2 eV per atom above measured ones, but those of Pt's alloys with Cr or Fe (CrPt₃, FePt, FePt₃ and Fe₃Pt) lay about as far below.", "r²SCAN can give a metal moments that are too large, or that the real one lacks, and can choose the wrong order."], "structure": {"cell": {"a": 7.414, "c": 3.468}, "sites": [["Co", "8i", 0.3365, 0, 0], ["Ni", "2a", 0, 0, 0], ["Ni", "8h", 0.3325, 0.3325, 0]], "relaxed_in": "r²SCAN", "before_relaxation": {"source": "a calculated one from the Alexandria database", "space_group": "I4/mmm", "cell": {"a": 7.493, "c": 3.5}, "sites": [["Co", "8i", 0.3367, 0, 0], ["Ni", "2a", 0, 0, 0], ["Ni", "8h", 0.3325, 0.3325, 0]]}}, "values": {"formation_energy_eV_per_atom": 0.002, "energy_above_hull_meV_per_atom": 23, "cohesive_energy_eV_per_atom": 4.68, "band_gap_eV": 0.0, "states_at_fermi_level_per_eV_per_atom": 0.93, "unenhanced_sommerfeld_coefficient_mJ_per_K2_per_mol_of_atoms": 2.2, "density_g_per_cm3": 9.22, "volume_Å3_per_atom": 10.59, "magnetic_order": "ferromagnetic", "kind_of_order_is_decided_in_this_method": true, "net_moment_μB_per_formula_unit": 10.85, "dimensions_of_bonding": 3, "is_polar": false, "nearest_neighbours_Å": {"Co–Co": 2.42, "Ni–Ni": 2.45}, "neighbours": {"Co": "5 Co (1 at 2.42 and 4 at 2.44 Å) and 7 Ni (6 at 2.47 and 1 at 2.50 Å) [cuboctahedron]", "Ni1": "8 Ni at 2.47 Å and 4 Co at 2.50 Å [cuboctahedron]", "Ni2": "6 Ni (2 at 2.45, 2 at 2.47 and 2 at 2.48 Å) and 6 Co at 2.47 Å [cuboctahedron]"}, "lowest_mixture_of_other_formulas": [{"formula": "CoNi", "space_group": "Pmma", "share_of_atoms": 0.857, "formation_energy_eV_per_atom": -0.024, "structure_is_from": "our own calculations"}, {"formula": "CoNi8", "space_group": "I4/mmm", "share_of_atoms": 0.143, "formation_energy_eV_per_atom": -0.007, "structure_is_from": "Alexandria"}], "energy_above_that_mixture_meV_per_atom": 23}, "notes_on_the_results": {"notes": ["The relaxed crystal is itself among the listed phases, one from Alexandria."]}, "run_times": {"relaxation_and_ground_state": ["The learned potential PET-OMat, first guess at the structure, which DFT may not use (9 atoms): 9 s on 4 vCPUs (Intel Xeon).", "r²SCAN single point, 5 runs (9 atoms): from 9 s (81 k-points, spin-polarised) to 30 s (1,029 k-points, spin-polarised) on 4 vCPUs (AMD EPYC), summing to 82 s.", "r²SCAN single point, 3 runs (spin-polarised): from 14 s (18 atoms, 324 k-points, light settings) to 29 s (36 atoms, 160 k-points, light settings) on 16 vCPUs (AMD EPYC), summing to 69 s.", "r²SCAN relaxation, 3 runs (spin-polarised): from 12 s (9 atoms, 375 k-points, 7 steps) to 45 s (36 atoms, 96 k-points, 6 steps) on 16 vCPUs (AMD EPYC), summing to 99 s.", "r²SCAN single point, 6 runs (spin-polarised, light settings): from 22 s (18 atoms, 324 k-points) to 4.5 min (9 atoms, 648 k-points) on 16 vCPUs (AMD EPYC), summing to 11 min.", "r²SCAN single point, 3 runs (9 atoms, 648 k-points, spin-polarised, light settings): 28 to 68 s each on 4 vCPUs (AMD EPYC), summing to 2.6 min.", "r²SCAN relaxation, with its SCF unconverged (9 atoms, 375 k-points, spin-polarised): 1.8 min on 16 vCPUs (AMD EPYC).", "r²SCAN relaxation (9 atoms, 375 k-points, spin-polarised, 10 steps): 12 min on 16 vCPUs (AMD EPYC).", "r²SCAN single point with band energies (9 atoms, 1,029 k-points, bands at 229 k-points, spin-polarised): 21 s on 16 vCPUs (AMD EPYC).", "Together these used 7.7 vCPU-hours."]}}